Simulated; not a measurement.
{"formula": "PdCd2In", "space_group": "P6_3/mmc", "property": "relaxed structure and formation energy", "method": {"name": "r²SCAN", "program": "dft", "known_error": "On alloys and other crystals with few anions or none in our tests, it missed measured formation enthalpies by 0.05 eV per atom and volumes by 1.5% on average. Its competing phases and elements may have used any of our builds. Put on one zero, their energies agreed within 0.13 meV per atom in nine of ten, but about one magnetic run in fifty ended in another state."}, "notes": ["A learned potential took the relaxation's first steps, and DFT finished it. No distortion of lower symmetry was looked for, except any that an order of spins or orbitals brings, so the crystal may be unstable against one.", "The hull is built from a list of measured and predicted phases of these elements, in the same method. Most of those were relaxed by a learned potential and then loosely by DFT, which in a few left the potential's cell as it was.", "In our tests the cohesive energies of 22 transition metals missed by 0.4 eV per atom on average, and a compound carries its elements' errors in proportion.", "The states at the Fermi level are averaged over about 0.1 eV.", "The formation energy is relative to fcc Pd (ferromagnetic in r²SCAN, unlike the real metal; the moments lower that metal by about 10 meV per Pd atom), hcp Cd and tetragonal In.", "Our list of phases has no other structure of this formula, so none was compared."], "values": {"formation_energy_eV_per_atom": -0.312, "energy_above_hull_meV_per_atom": 25, "cohesive_energy_eV_per_atom": 2.47, "band_gap_eV": 0.0, "states_at_fermi_level_per_eV_per_atom": 0.25, "unenhanced_sommerfeld_coefficient_mJ_per_K2_per_mol_of_atoms": 0.58, "density_g_per_cm3": 9.16, "volume_Å3_per_atom": 20.22, "magnetic_order": "none", "dimensions_of_bonding": 3, "is_polar": false, "nearest_neighbours_Å": {"Pd–In": 2.68, "Pd–Cd": 2.8}, "neighbours": {"Pd": "3 In at 2.68 Å and 8 Cd (2 at 2.80 and 6 at 3.08 Å)", "Cd": "4 Pd (1 at 2.80 and 3 at 3.08 Å), 4 Cd (3 at 2.97 and 1 at 3.04 Å) and 3 In at 3.08 Å", "In": "3 Pd at 2.68 Å and 6 Cd at 3.08 Å"}, "lowest_mixture_of_other_formulas": [{"formula": "Pd8Cd43", "space_group": "R3m", "share_of_atoms": 0.593, "formation_energy_eV_per_atom": -0.197, "structure_is_from": "the Materials Project"}, {"formula": "Pd2In3", "space_group": "P-3m1", "share_of_atoms": 0.349, "formation_energy_eV_per_atom": -0.556, "structure_is_from": "the Materials Project"}, {"formula": "Pd3In7", "space_group": "Im-3m", "share_of_atoms": 0.058, "formation_energy_eV_per_atom": -0.458, "structure_is_from": "the Materials Project"}], "energy_above_that_mixture_meV_per_atom": 25}, "structure": {"cell": {"a": 4.647, "c": 8.649}, "sites": [["Pd", "2c", "1/3", "2/3", 0.25], ["Cd", "4f", "1/3", "2/3", 0.5742], ["In", "2b", 0, 0, 0.25]], "relaxed_in": "r²SCAN", "before_relaxation": {"source": "a calculated one from the Alexandria database", "space_group": "P6_3/mmc", "cell": {"a": 4.706, "c": 8.749}, "sites": [["Pd", "2c", "1/3", "2/3", 0.25], ["Cd", "4f", "1/3", "2/3", 0.5733], ["In", "2b", 0, 0, 0.25]]}}, "notes_on_the_results": {"notes": ["The relaxed crystal is itself among the listed phases, one from Alexandria.", "No lower state came from starting with parallel spins."]}, "run_times": {"relaxation_and_ground_state": ["The learned potential PET-MAD, first guess at the structure, which DFT may not use (8 atoms): 12 s on 4 vCPUs (Intel Xeon).", "r²SCAN single point, 5 runs (8 atoms): from 5 s (256 k-points, light settings) to 17 s (256 k-points, spin-polarised, light settings) on 4 vCPUs, summing to 53 s.", "r²SCAN relaxation, 2 runs (8 atoms, 5 steps): 18 s (320 k-points) and 21 s (726 k-points) on 4 vCPUs (Intel Xeon).", "r²SCAN single point with band energies (8 atoms, 405 k-points, bands at 128 k-points): 54 s on 4 vCPUs (AMD EPYC 7R13).", "Together these used 11 vCPU-minutes."]}}